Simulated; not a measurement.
{"formula": "HfZrMoCu", "space_group": "F-43m", "property": "Bader charges", "method": {"name": "r²SCAN, with Bader's analysis of the density", "program": "our DFT code", "known_error": "In our tests on over 100 crystals, our DFT code's and VASP's mean charges of an element differed by 0.01 e in the median, and by about 0.3 e at most, in perchlorates, where our DFT code's match a calculation with all the electrons."}, "notes": ["A Bader charge is not an oxidation state: in a salt it's usually smaller, and in an alloy it also counts how the atoms share the space.", "Our own script averages the atoms' charges, and gives any maximum of the density on a bond between two like atoms of a non-metal or metalloid to those atoms.", "Electrons between the atoms, as in an electride, count as an atom's unless the density has a maximum there.", "The values leave out spin–orbit coupling."], "structure": {"cell": {"a": 6.563}, "sites": [["Hf", "4a", 0, 0, 0], ["Zr", "4b", 0.5, 0.5, 0.5], ["Mo", "4c", 0.25, 0.25, 0.25], ["Cu", "4d", 0.75, 0.75, 0.75]], "relaxed_in": "r²SCAN", "starting_structure": "a calculated one from the Alexandria database"}, "values": {"mean_charges_e": {"Hf": 1.15, "Zr": 1.23, "Mo": -1.44, "Cu": -0.95}, "mean_basin_volumes_Å3": {"Hf": 15.4, "Zr": 14.8, "Mo": 23.4, "Cu": 17.1}}, "ground_state": {"method": "r²SCAN", "program": "our DFT code", "energy_above_hull_meV_per_atom": 82, "magnetic_order": "none"}, "run_times": {"this_property": ["Our DFT code, r²SCAN single point with Bader charges (4 atoms, 14×14×14 k-mesh): 23 s on 4 vCPUs (AMD EPYC)."]}}